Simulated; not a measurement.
{"formula": "Na2NiCl2F2", "space_group": "C2/m", "property": "Bader charges", "method": {"name": "r²SCAN+U (U = 2.4 eV on Ni), with Bader's analysis of the density", "program": "our DFT code", "known_error": "In our tests on over 100 crystals, our DFT code's and VASP's mean charges of an element differed by 0.01 e in the median, and by about 0.3 e at most, in perchlorates, where our DFT code's match a calculation with all the electrons."}, "notes": ["A Bader charge is not an oxidation state: in a salt it's usually smaller, and in an alloy it also counts how the atoms share the space.", "Our own script averages the atoms' charges, and gives any maximum of the density on a bond between two like atoms of a non-metal or metalloid to those atoms.", "The remaining notes are on the crystal's structure and ground state.", "In our tests on five chlorides and bromides, the gap in r²SCAN with a U was up to 1.5 eV too narrow. We have tested no fluoride, whose gap may be several eV too narrow.", "r²SCAN+U can choose the wrong magnetic order, or give one to a crystal that really has none."], "caution": "The crystal's structure or ground state is in some doubt; see the notes after the results.", "structure": {"cell": {"a": 11.841, "b": 3.578, "c": 6.426, "beta": 120.16}, "sites": [["Na", "4i", 0.2077, 0, 0.6704], ["Ni", "2a", 0, 0, 0], ["Cl", "4i", 0.4268, 0, 0.1687], ["F", "4i", 0.1711, 0, 0.292]], "relaxed_in": "r²SCAN+U (U = 2.4 eV on Ni)", "starting_structure": "a calculated one from the Alexandria database"}, "values": {"mean_charges_e": {"Na": 0.9, "Ni": 1.32, "Cl": -0.73, "F": -0.83}, "mean_basin_volumes_Å3": {"Na": 9.0, "Ni": 9.7, "Cl": 29.9, "F": 15.1}}, "ground_state": {"method": "r²SCAN+U", "program": "our DFT code", "energy_above_hull_meV_per_atom": 29, "magnetic_order": "ferromagnetic", "kind_of_order_is_decided_in_this_method": false}, "notes_on_the_results": {"notes": ["The remaining notes are on the crystal's structure and ground state.", "The magnetic order is undecided, since the lowest states are too close to rank with confidence."]}, "run_times": {"this_property": ["Our DFT code, r²SCAN+U single point with Bader charges (7 atoms, 384 k-points, spin-polarised): 30 s on 16 vCPUs (Intel Xeon)."]}}